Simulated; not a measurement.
{"formula": "LaPd2Ga", "space_group": "Pnma", "property": "electric field gradients and quadrupole couplings", "method": {"name": "r²SCAN", "program": "our DFT code", "known_error": "In our tests on 74 crystals, 83 quadrupole couplings of various elements lay typically 10% from the measured ones, and within 25% four times in five, though small ones can be far off."}, "notes": ["The gradients are for atoms at rest. Vzz is the tensor's principal value of largest size. A coupling is the size of eQVzz/h, for the isotope's tabulated quadrupole moment Q (Stone, IAEA, INDC(NDS)-0833, 2021).", "The gradient at Pd is what is left of large parts that cancel. In our repeats of gradients over 0.3 × 10²¹ V/m² that passed our other checks, our DFT code's and VASP's sizes differed by over a quarter at 3 of 36 sites of Pd and 12 of 55 of Pt."], "caution": "Some of these results are doubtful; see the notes after them.", "values": {"sites": {"La": {"Vzz_1e21_V_per_m2": 5.99, "asymmetry": 0.42, "isotope": "139La", "quadrupole_coupling_size_MHz": 29.8, "highest_NQR_line_MHz": 6.27}, "Pd": {"Vzz_1e21_V_per_m2": -8.38, "asymmetry": 0.92, "isotope": "105Pd", "quadrupole_coupling_size_MHz": 134, "highest_NQR_line_MHz": 35.8}, "Ga": {"Vzz_1e21_V_per_m2": 6.11, "asymmetry": 0.03, "Vzz_axis": "at 81° to its shortest bond (to Pd)", "isotope": "69Ga", "quadrupole_coupling_size_MHz": 25.2, "highest_NQR_line_MHz": 12.6}}}, "structure": {"cell": {"a": 7.686, "b": 7.039, "c": 5.871}, "sites": [["La", "4c", 0.0353, 0.25, 0.1542], ["Pd", "8d", 0.1742, 0.053, 0.5882], ["Ga", "4c", 0.3775, 0.25, 0.8452]], "relaxed_in": "r²SCAN", "starting_structure": "a calculated one from the Materials Project"}, "ground_state": {"method": "r²SCAN", "program": "our DFT code", "energy_above_hull_meV_per_atom": 0, "magnetic_order": "none"}, "notes_on_the_results": {"notes": ["Among the atoms of Ga, Vzz lies along 2 different directions.", "By Löwdin's projections, Ga's p orbital along the axis of Vzz holds 0.70 electrons, and the two across it 0.84 each on average. These counts move charge from anions to cations, so they compare only between sites with like neighbours, and to about 0.03 electron. In our tests an imbalance of under 0.2 electron followed the gradient poorly.", "At La and Pd, a coarser mesh of k-points may change the gradient by up to a quarter, or by 0.04 × 10²¹ V/m² where it is small.", "Where the asymmetry is near 1, Vzz's sign and axis say little.", "The remaining notes are on the crystal's structure and ground state.", "An estimate puts this formula's other structure higher. It rests on a stored DFT result in ABINIT's r²SCAN, shifted by a fit to the scale of our DFT code's r²SCAN. Only the shift depends on a structure that a learned potential relaxed."]}, "run_times": {"this_property": ["Our DFT code, r²SCAN single point with electric field gradients, 2 runs (16 atoms): 15 s (300 k-points) and 27 s (576 k-points) on 16 vCPUs (AMD EPYC).", "Our DFT code, r²SCAN single point (16 atoms, 300 k-points): 25 s on 16 vCPUs (AMD EPYC).", "Together these used 18 vCPU-minutes."]}}